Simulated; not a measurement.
{"material": "amorphous SiO₂/largely crystalline HfO₂ with an oxide layer of 50% Al and 50% Lu", "family": "dipole layers between amorphous silica and largely crystalline hafnia", "design": {"dopant": "Al", "codopant": "Lu", "share": 50}, "added_cations_1e14_per_cm2": {"Al": 3.63, "Lu": 3.63}, "method": "Learned potentials made this structure. NEP89 quenched the two films, and PET-MAD relaxed them, and then, with every mass set to 25 u, melted the middle of the stack at 5000 K, held it at 3200 K for 4.5 ps, cooled it to 1400 K in 9 ps and then to 100 K, and relaxed it. r²SCAN at 500 eV (PAW, Γ point, dipole correction) then relaxed it for up to 12 steps, towards 0.12 eV/Å. Atoms tagged 0 stayed where the potentials put them, and those tagged 2 moved as one body. The undoped stacks' and crystalline oxides' values were calculated beforehand in the DFT code, with the same PAW files. A threshold shift is the vacuum step of a blank, which is the same stack with a layer of HfO₂, less this stack's.", "check_against_measurements": "This method missed its check: for six elements, differences between mean shifts were 0.32 V off, where 0.25 was allowed and predicting no change gives 0.44. That supports a large change's direction, and not its size. The other quantities are unchecked. Measured with Al alone, in other stacks: +40 mV for each 10¹⁴/cm² (Suarez-Segovia et al., IEEE Electron Device Letters), and +0.12 V for 0.56 nm of its oxide (Zheng et al., IEEE Transactions on Electron Devices, 2022). No measured shift was compared for Lu.", "limits": "There is no silicon channel, gate metal or fixed charge, and the layer was put at the interface by hand. The potentials have no explicit long-range electrostatics. PET-MAD's energies favour large dipoles more than r²SCAN's do, so it probably exaggerates differences between layers. The slab's free faces can set its gap. The melt's height is fixed by an assumed volume for each oxide, which the added thickness mostly repeats.", "note": "This is one small glass. Its step scatters from glass to glass by 0.6 to 1.2 V, depending on the layer, so only the mean of many is a prediction. A state's shares are as the DFT code divides it among the atoms, and another division would give other shares.", "zero_of_the_shifts": "The blank only adds HfO₂ to HfO₂, which should shift nothing, yet its vacuum step lies 0.26 ± 0.05 V from that of the stack with no layer, for an unknown cause. So the zero of these shifts is unsure by about that much, and those from the blank were mostly more negative than the measured ones. This layer's mean shift is negative from the blank and positive from the stack with no layer, so the calculation doesn't show which way it moves a threshold.", "threshold_shift_of_all_cells_V": {"mean": -0.135, "standard_error": 0.084, "cells": 128, "mean_from_the_stack_with_no_layer": 0.13}, "r2SCAN": {"vacuum_step_hafnia_less_silica_eV": -1.512, "slab_gap_eV": 3.961, "highest_filled_state_shares": {"O": 0.95, "Si": 0.0, "Hf": 0.04, "Al": 0.01, "Lu": 0.0}, "lowest_empty_state_shares": {"O": 0.45, "Si": 0.0, "Hf": 0.55, "Al": 0.0, "Lu": 0.0}, "threshold_shift_V": 0.341, "largest_force_left_eV_per_angstrom": 0.092, "dopants": {"Al": {"effective_coordination_number": 4.02, "oxygen_bond_angstrom": 1.79, "share_of_its_oxygens_on_Si": 0.35, "share_of_its_oxygens_on_Hf": 0.82}, "Lu": {"effective_coordination_number": 5.36, "oxygen_bond_angstrom": 2.195, "share_of_its_oxygens_on_Si": 0.43, "share_of_its_oxygens_on_Hf": 0.76}}, "Si_O_Si_bridges": 39, "oxygens_on_one_Si": 18, "O_O_bonds": 0}, "structure_from_the_learned_potentials": {"cell_angstrom": [10.5, 10.5, 29.0], "elements": "O O O O O Si Si O O O O O O O Si O O Si O O O Si Si Si Si O O Si O O O Si O Si O O O O O O O Si O O O Si O Si O O Si Si O O Si O Si O O Si Si O O O Si O Si O O Si O Si Hf Hf Hf Hf Hf O O O O Hf O O Hf O Hf Hf Hf O O O O Hf O Hf O O O O O O O O O O O O O O O Hf Hf O Hf O Hf O O O Hf O Hf O O O O Hf O Hf O Hf Hf Hf O O O O O O O O O Hf O O O O Al Lu O O O O O Lu Al O Al O Lu Lu O Al", "tags": "11101111001111100001111010001011000001101101100001000001001011000110000121212121212221212211122211122221221121121221221211112211111121221221221111111111111111111111", "positions_angstrom": [[4.435, 8.846, 13.071], [2.306, 7.675, 10.548], [2.174, 4.984, 10.308], [6.349, 4.383, 5.958], [6.967, 9.184, 9.234], [2.272, 6.287, 11.329], [3.125, 5.57, 15.456], [3.644, 6.278, 12.214], [3.03, 7.819, 6.311], [0.044, 4.913, 8.689], [1.241, 2.091, 11.295], [6.376, 1.22, 12.795], [10.442, 0.429, 9.894], [5.278, 3.655, 12.834], [10.144, 1.17, 15.786], [4.617, 9.996, 6.479], [5.6, 1.878, 5.965], [1.66, 4.864, 8.745], [2.139, 3.711, 7.713], [1.078, 6.353, 12.389], [7.562, 8.938, 12.01], [6.326, 2.708, 12.061], [2.467, 8.946, 9.612], [7.954, 4.515, 6.223], [4.272, 7.312, 13.309], [3.749, 8.804, 8.66], [10.024, 2.492, 7.644], [2.183, 3.877, 6.092], [6.024, 2.613, 10.466], [4.959, 3.397, 8.038], [2.543, 10.25, 10.553], [8.539, 4.435, 13.173], [3.728, 3.622, 5.662], [8.817, 10.15, 6.359], [9.662, 0.844, 5.627], [1.021, 2.878, 5.497], [1.15, 9.013, 8.657], [3.295, 1.369, 12.522], [7.048, 6.99, 10.022], [2.187, 6.271, 8.15], [8.92, 5.918, 12.553], [2.701, 1.28, 11.033], [5.723, 0.973, 8.437], [9.375, 8.544, 10.136], [5.677, 6.546, 13.66], [6.803, 7.678, 8.51], [1.872, 5.429, 5.683], [10.202, 9.527, 9.141], [5.679, 7.827, 7.34], [0.781, 1.644, 14.824], [5.149, 3.364, 6.41], [10.038, 2.383, 6.016], [9.385, 9.998, 7.86], [8.171, 4.303, 7.838], [5.798, 0.552, 6.855], [3.586, 2.004, 9.867], [9.48, 3.697, 8.586], [8.848, 3.365, 5.476], [0.974, 0.861, 18.844], [4.233, 8.568, 7.145], [7.768, 8.473, 10.481], [9.466, 2.932, 10.05], [7.244, 10.468, 6.475], [8.555, 5.945, 5.706], [9.135, 7.288, 6.425], [3.403, 7.039, 14.744], [5.064, 2.248, 9.215], [8.223, 7.359, 7.784], [0.26, 7.228, 6.603], [1.817, 6.752, 6.638], [8.934, 8.699, 5.624], [10.185, 1.679, 10.843], [1.026, 1.338, 23.087], [2.804, 4.807, 18.738], [3.62, 3.089, 22.003], [4.429, 8.274, 19.23], [8.868, 6.589, 21.979], [3.168, 3.166, 19.99], [2.504, 4.837, 21.707], [6.088, 6.988, 19.429], [7.749, 4.84, 21.695], [0.225, 5.945, 14.089], [4.991, 3.093, 23.476], [7.433, 10.083, 23.513], [6.285, 1.337, 23.099], [6.115, 9.584, 18.766], [3.621, 6.59, 22.0], [4.573, 2.957, 16.656], [8.866, 10.088, 21.978], [2.177, 3.086, 23.524], [4.586, 8.295, 17.191], [9.105, 6.662, 15.072], [2.228, 8.396, 18.456], [6.285, 4.838, 23.096], [10.235, 3.088, 23.454], [1.03, 4.836, 23.089], [3.73, 2.16, 15.065], [4.793, 4.553, 18.153], [7.622, 1.215, 18.182], [5.03, 1.345, 21.517], [5.031, 8.339, 21.516], [7.434, 6.589, 23.51], [2.176, 6.589, 23.516], [3.764, 10.231, 19.869], [7.75, 8.338, 21.692], [10.277, 1.342, 21.498], [2.747, 5.958, 16.96], [6.404, 2.97, 19.917], [10.278, 8.342, 21.5], [7.629, 8.412, 16.941], [9.639, 2.123, 17.057], [6.287, 8.336, 23.094], [8.065, 0.225, 13.31], [7.433, 3.09, 23.512], [1.029, 8.34, 23.087], [10.002, 8.107, 18.111], [3.618, 10.092, 21.999], [4.989, 10.092, 23.471], [6.033, 10.336, 15.53], [2.175, 10.089, 23.52], [9.594, 1.318, 19.099], [9.224, 6.646, 19.991], [2.782, 1.476, 19.034], [4.67, 1.461, 18.092], [10.236, 6.59, 23.454], [4.99, 6.59, 23.476], [1.951, 4.793, 14.657], [2.584, 8.317, 16.412], [8.031, 4.963, 18.598], [9.528, 8.371, 16.094], [0.804, 5.53, 19.03], [6.294, 4.909, 19.437], [8.867, 3.089, 21.979], [6.042, 1.127, 19.495], [2.502, 1.341, 21.704], [10.278, 4.837, 21.502], [9.409, 3.143, 19.86], [2.505, 8.342, 21.706], [5.028, 4.843, 21.516], [8.82, 10.102, 19.896], [10.234, 10.094, 23.453], [7.749, 1.338, 21.701], [6.467, 2.908, 16.227], [0.69, 7.548, 19.492], [3.416, 6.522, 19.852], [2.953, 9.905, 15.509], [8.602, 1.272, 15.051], [7.427, 4.785, 14.305], [5.731, 4.782, 14.063], [4.406, 0.204, 14.194], [10.0, 4.047, 13.796], [2.611, 3.066, 17.598], [4.513, 4.736, 15.359], [7.826, 3.363, 12.194], [0.899, 7.517, 15.501], [7.711, 7.28, 13.591], [9.592, 4.905, 19.494], [8.651, 9.112, 14.335], [7.828, 1.965, 16.588], [9.356, 1.092, 12.117], [7.896, 8.214, 19.084], [2.119, 2.704, 13.816], [10.344, 10.185, 16.341], [6.085, 9.287, 16.9]]}, "structure_after_r2SCAN": {"cell_angstrom": [10.5, 10.5, 29.0], "elements": "O O O O O Si Si O O O O O O O Si O O Si O O O Si Si Si Si O O Si O O O Si O Si O O O O O O O Si O O O Si O Si O O Si Si O O Si O Si O O Si Si O O O Si O Si O O Si O Si Hf Hf Hf Hf Hf O O O O Hf O O Hf O Hf Hf Hf O O O O Hf O Hf O O O O O O O O O O O O O O O Hf Hf O Hf O Hf O O O Hf O Hf O O O O Hf O Hf O Hf Hf Hf O O O O O O O O O Hf O O O O Al Lu O O O O O Lu Al O Al O Lu Lu O Al", "tags": "11101111001111100001111010001011000001101101100001000001001011000110000121212121212221212211122211122221221121121221221211112211111121221221221111111111111111111111", "positions_angstrom": [[4.368, 8.832, 12.785], [2.339, 7.634, 10.502], [2.22, 4.92, 10.278], [6.349, 4.383, 5.958], [6.969, 9.185, 9.229], [2.348, 6.239, 11.254], [3.267, 5.55, 15.273], [3.76, 6.198, 12.063], [3.03, 7.819, 6.311], [0.044, 4.913, 8.689], [1.237, 2.05, 11.304], [6.382, 1.245, 12.727], [10.448, 0.436, 9.876], [5.322, 3.706, 12.699], [10.31, 1.202, 15.62], [4.617, 9.996, 6.479], [5.6, 1.878, 5.965], [1.66, 4.864, 8.745], [2.139, 3.711, 7.713], [1.174, 6.303, 12.32], [7.522, 8.915, 12.012], [6.366, 2.716, 11.982], [2.464, 8.924, 9.598], [7.954, 4.515, 6.223], [4.364, 7.305, 13.092], [3.749, 8.804, 8.66], [10.024, 2.492, 7.644], [2.183, 3.877, 6.092], [6.026, 2.609, 10.406], [4.959, 3.397, 8.038], [2.516, 10.217, 10.542], [8.618, 4.441, 13.066], [3.728, 3.622, 5.662], [8.817, 10.15, 6.359], [9.662, 0.844, 5.627], [1.021, 2.878, 5.497], [1.15, 9.013, 8.657], [3.402, 1.356, 12.365], [7.031, 6.989, 10.016], [2.187, 6.271, 8.15], [9.034, 5.922, 12.465], [2.682, 1.257, 10.937], [5.723, 0.973, 8.437], [9.366, 8.553, 10.142], [5.797, 6.615, 13.461], [6.803, 7.678, 8.51], [1.872, 5.429, 5.683], [10.202, 9.527, 9.141], [5.679, 7.827, 7.34], [0.953, 1.525, 14.607], [5.149, 3.364, 6.41], [10.038, 2.383, 6.016], [9.385, 9.998, 7.86], [8.171, 4.303, 7.838], [5.798, 0.552, 6.855], [3.542, 1.984, 9.766], [9.48, 3.697, 8.586], [8.848, 3.365, 5.476], [1.246, 0.762, 18.588], [4.233, 8.568, 7.145], [7.757, 8.468, 10.482], [9.483, 2.93, 10.047], [7.244, 10.468, 6.475], [8.555, 5.945, 5.706], [9.135, 7.288, 6.425], [3.538, 7.009, 14.543], [5.045, 2.241, 9.187], [8.223, 7.359, 7.784], [0.26, 7.228, 6.603], [1.817, 6.752, 6.638], [8.934, 8.699, 5.624], [10.155, 1.657, 10.856], [1.241, 1.226, 22.778], [3.019, 4.71, 18.503], [3.836, 2.977, 21.693], [4.676, 8.179, 18.92], [9.084, 6.477, 21.669], [3.408, 3.043, 19.694], [2.719, 4.725, 21.397], [6.328, 6.89, 19.143], [7.964, 4.728, 21.385], [0.342, 5.875, 14.006], [5.206, 2.981, 23.166], [7.649, 9.971, 23.203], [6.501, 1.225, 22.789], [6.356, 9.508, 18.396], [3.837, 6.478, 21.69], [4.787, 2.924, 16.398], [9.082, 9.976, 21.668], [2.393, 2.974, 23.214], [4.837, 8.202, 16.868], [9.3, 6.61, 15.025], [2.473, 8.318, 18.216], [6.501, 4.726, 22.786], [10.451, 2.976, 23.144], [1.245, 4.724, 22.78], [3.935, 2.106, 14.832], [5.001, 4.488, 17.902], [7.892, 1.21, 17.906], [5.246, 1.233, 21.207], [5.246, 8.227, 21.206], [7.65, 6.477, 23.2], [2.392, 6.477, 23.206], [4.021, 10.121, 19.56], [7.965, 8.226, 21.382], [10.493, 1.23, 21.188], [2.92, 5.924, 16.78], [6.596, 2.882, 19.638], [10.494, 8.23, 21.19], [7.856, 8.297, 16.639], [9.929, 2.273, 16.846], [6.502, 8.224, 22.784], [8.034, 0.162, 13.356], [7.649, 2.978, 23.202], [1.245, 8.228, 22.777], [10.244, 8.065, 17.902], [3.834, 9.98, 21.689], [5.205, 9.98, 23.161], [6.376, 10.008, 14.962], [2.39, 9.977, 23.21], [9.866, 1.202, 18.814], [9.417, 6.509, 19.678], [3.052, 1.375, 18.71], [4.943, 1.381, 17.781], [10.452, 6.478, 23.144], [5.205, 6.478, 23.166], [2.078, 4.754, 14.522], [2.819, 8.303, 16.185], [8.26, 4.78, 18.249], [9.802, 8.391, 15.896], [1.014, 5.418, 18.744], [6.539, 4.81, 19.135], [9.082, 2.977, 21.67], [6.314, 1.032, 19.195], [2.718, 1.229, 21.394], [10.493, 4.725, 21.192], [9.64, 3.028, 19.574], [2.72, 8.23, 21.396], [5.244, 4.731, 21.207], [9.003, 10.02, 19.593], [10.449, 9.982, 23.143], [7.965, 1.226, 21.391], [6.678, 2.912, 15.996], [0.937, 7.432, 19.23], [3.623, 6.439, 19.568], [3.218, 9.936, 15.387], [8.755, 1.304, 14.956], [7.511, 4.868, 14.184], [5.83, 4.858, 13.862], [4.554, 0.177, 13.889], [10.053, 4.003, 13.712], [2.831, 2.993, 17.323], [4.652, 4.733, 15.167], [7.858, 3.387, 12.113], [1.109, 7.555, 15.296], [7.861, 7.273, 13.582], [9.811, 4.781, 19.171], [8.999, 9.094, 14.145], [8.129, 2.189, 16.455], [9.282, 1.071, 12.088], [8.122, 8.128, 18.788], [2.265, 2.686, 13.654], [10.417, 10.275, 16.345], [6.334, 9.169, 16.528]]}, "run_times": ["melt and quench of 2 cells with the learned potential PET-MAD, 64 runs (164 atoms): 1,995 to 9,779 s each on 4 vCPUs (AMD EPYC, Intel Xeon).", "r²SCAN relaxation, 128 runs (164 atoms): 112 to 1,323 s each on 16 vCPUs (AMD EPYC, Intel Xeon).", "HSE06 single point, 4 runs (164 atoms): 465 to 847 s each on 16 vCPUs (AMD EPYC, Intel Xeon)."]}